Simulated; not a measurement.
{"formula": "CuC6O4N8H4", "space_group": "P-1", "property": "refractive index and optical absorption", "method": {"name": "r²SCAN+rVV10 by independent particles, moved to HSE06's gap, without excitons, local fields, phonons or spin–orbit coupling", "program": "dft", "known_error": "We have no test on magnets, and in our tests on 54 other crystals with direct gaps over 1.2 eV, it missed the refractive index measured below the gap by 3% on average."}, "notes": ["The onsets share the error of HSE06's gap. In our tests on nine magnetic oxides of copper, HSE06's gap was always wider than the measured one, by 1.4 eV on average.", "The remaining notes are on the crystal's structure and ground state.", "Without a U, the gap in r²SCAN+rVV10 of a compound with moments on an open d shell can be several times too narrow.", "r²SCAN+rVV10 can choose the wrong magnetic order, or give one to a crystal that really has none."], "caution": "Some of these results are doubtful; see the notes after them.", "structure": {"cell": {"a": 6.283, "b": 6.791, "c": 6.766, "alpha": 111.32, "beta": 102.53, "gamma": 104.42}, "sites": [["Cu", "1a", 0, 0, 0], ["C", "2i", 0.1714, 0.4228, 0.9679], ["C", "2i", 0.1738, 0.6256, 0.9633], ["C", "2i", 0.2136, 0.867, 0.6295], ["O", "2i", 0.3999, 0.3163, 0.5746], ["O", "2i", 0.4053, 0.169, 0.2316], ["N", "2i", 0.0018, 0.7012, 0.995], ["N", "2i", 0.1218, 0.9454, 0.7534], ["N", "2i", 0.2982, 0.7786, 0.4745], ["N", "2i", 0.4926, 0.236, 0.44], ["H", "2i", 0.3082, 0.3584, 0.939], ["H", "2i", 0.316, 0.7276, 0.9355]], "relaxed_in": "r²SCAN+rVV10", "starting_structure": "a measured one from the Crystallography Open Database"}, "values": {"refractive_index_at_long_wavelengths": 1.78, "electronic_permittivity": 3.18, "refractive_index_at_589_nm": 1.82, "refractive_index_at_589_nm_by_polarisation": {"at 62° from a": 1.62, "at 33° from b": 1.7, "at 28° from a": 2.1}, "birefringence_at_long_wavelengths": 0.446, "birefringence_at_589_nm": 0.481, "abbe_number": 29, "onset_of_direct_absorption_at_1_per_μm_eV": 4.01, "onset_above_band_gap_eV": 0.08, "onset_of_direct_absorption_at_10_per_μm_eV": 4.7, "direct_absorption_at_589_nm_per_μm": 0, "efficiency_of_an_ideal_solar_cell_0.5_μm_thick_by_direct_absorption_percent": 0.0}, "ground_state": {"method": "r²SCAN+rVV10", "program": "dft", "energy_above_hull_meV_per_atom": 574, "magnetic_order": "antiferromagnetic"}, "notes_on_the_results": {"notes": ["Every transition is moved up by 2.20 eV, which makes the least direct gap 3.94 eV, as in HSE06. That is also its band gap, to within 0.02 eV.", "The transition across r²SCAN+rVV10's least direct gap is forbidden or nearly so: its Kane energy 2|p|²/m is under 0.01 eV. The first transition at that point whose mean Kane energy is 1 eV or more lies 2.44 eV higher.", "Some polarisation reaches 1 per μm at 3.98 eV, and at 4.83 eV all of them do, a spread of 0.86 eV. The first polarisation lies at 8° from a and the last at 27° from c, 72° apart. In between, the strongest absorption falls back to 0.03 per μm, at 4.28 eV.", "Up to 11 eV, the mean ε₂, smoothed, has 6 peaks, of which the lowest in energy and the most prominent are 0.33 at 4.1 eV, 5.8 at 6.4 eV, 3.3 at 7.8 eV and 3.1 at 8.6 eV.", "The shift exceeds the gap that it corrects, so the strength of the absorption near the edge is uncertain. Where that absorption is strong, the index is uncertain too, even at long wavelengths. In a magnet one shift for all transitions is crude, and those within an ion's own shell, which colour many such crystals, are missing. Local fields would lower the index and the absorption most for light polarised perpendicular to its layers. In our tests on four layered semiconductors, that index less the one within the layers was 0.2 to 0.6 too high, so a large birefringence may be half the real one, and a small one many times too small or of the wrong sign."]}, "run_times": {"this_property": ["HSE06 single point with band energies (46 atoms, 18 k-points, bands at 7 k-points, spin-polarised): 78 s on 16 vCPUs (AMD EPYC).", "r²SCAN+rVV10 single point with independent-particle optics, 2 runs (46 atoms, 105 k-points, spin-polarised): 1.9 min (1 k-point for the optics, 61 empty bands) and 48 min (116 empty bands) on 16 vCPUs (AMD EPYC).", "Together these used 14 vCPU-hours."]}}